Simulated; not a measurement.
{"formula": "Mn2TiO4", "space_group": "P4_322", "property": "Bader charges", "method": {"name": "r²SCAN+U (U = 1.7 eV on Mn and 1.4 eV on Ti), with Bader's analysis of the density", "program": "our DFT code", "known_error": "In our tests on over 100 crystals, our DFT code's and VASP's mean charges of an element differed by 0.01 e in the median, and by about 0.3 e at most, in perchlorates, where our DFT code's match a calculation with all the electrons."}, "notes": ["A Bader charge is not an oxidation state: in a salt it's usually smaller, and in an alloy it also counts how the atoms share the space.", "Our own script averages the atoms' charges, and gives any maximum of the density on a bond between two like atoms of a non-metal or metalloid to those atoms.", "The remaining notes are on the crystal's structure and ground state.", "In our tests on oxides of divalent Mn or Ni, the gap in r²SCAN with a U was mostly too narrow, by up to 1.8 eV.", "r²SCAN+U can choose the wrong magnetic order, or give one to a crystal that really has none."], "values": {"mean_charges_e": {"Mn": 1.52, "Ti": 2.37, "O": -1.35}, "mean_basin_volumes_Å3": {"Mn": 10.9, "Ti": 6.8, "O": 13.3}}, "structure": {"cell": {"a": 6.168, "c": 8.59}, "sites": [["Mn", "4a", 0, 0.2528, 0], ["Mn", "4c", 0.2512, 0.2512, 0.625], ["Ti", "4b", 0.5, 0.245, 0], ["O", "8d", 0.0354, 0.2716, 0.2538], ["O", "8d", 0.2702, 0.4845, 0.0209]], "relaxed_in": "r²SCAN+U (U = 1.7 eV on Mn and 1.4 eV on Ti)", "starting_structure": "a calculated one from the Materials Project"}, "ground_state": {"method": "r²SCAN+U", "program": "our DFT code", "energy_above_hull_meV_per_atom": 0, "magnetic_order": "ferrimagnetic"}, "run_times": {"this_property": ["Our DFT code, r²SCAN+U single point with Bader charges (28 atoms, 180 k-points, spin-polarised): 52 s on 16 vCPUs (AMD EPYC)."]}}